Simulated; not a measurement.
{"formula": "NbVW4Mo2", "space_group": "P-4m2", "property": "optical response and colour of a metal", "method": {"name": "r²SCAN", "program": "dft", "known_error": "In our tests on 21 metals, its reflectance near 633 nm missed the measured one by 4 percentage points in the median, but by 19 to 28 in copper, TiN and AuAl₂, and in an earlier test by 38 in VN."}, "notes": ["The spectrum is that of independent particles, without local fields or spin–orbit coupling. The free electrons' damping isn't calculated, but taken as 0.1 eV. The transitions between bands are smeared by 0.1 eV, and their lifetimes, which would smooth peaks and dips, are left out.", "A reflectance is a flat surface's at normal incidence, and the colour is that of its mirror reflection in daylight. They and ε are means over polarisations. The film is free-standing and has that mean ε, and the sunlight is AM1.5G. The sphere is far smaller than the wavelength, and a value for a range is a mean over photon energy.", "The lowest plasmon is taken as the first energy at which ε₁ rises through zero with an ε₂ under 2, or under 5 if that zero is sharp. The strongest peak of energy loss can lie far higher. Over 8 eV ε₁ often grazes zero, so the plasmon can be many eV wide, and another zero could have counted. Its energy hasn't been tested against measurement."], "values": {"unscreened_plasma_energy_of_free_electrons_eV": 6.98, "polarisation_of_plasmon_and_onset": "none, as they are those of the mean ε", "lowest_plasmon_eV": 10.88, "interband_onset_eV": null, "reflectance_percent": {"450 nm": 56, "550 nm": 56, "633 nm": 58, "650 nm": 59}, "permittivity_at_633_nm": {"ε1": -1.3, "ε2": 24}, "interband_ε2": {"0.5 eV": 30, "0.75 eV": 29, "1 eV": 34, "1.25 eV": 34, "1.5 eV": 32, "2 eV": 24, "3 eV": 21, "5 eV": 24}, "plasmonic_quality_−ε1/ε2_at_633_nm": 0.06, "colour_CIELAB": {"L*": 80, "a*": 1, "b*": 0, "C*": 1}, "sunlight_absorbed_by_an_opaque_piece_percent": 36, "daylight_through_a_10_nm_film_percent": 18, "width_of_hyperbolic_range_eV": 0.0, "absorption_of_a_small_sphere_in_water_um2_per_um3": {"400 to 700 nm": 11, "700 to 1350 nm": 4.1}, "mean_interband_ε2_from_800_to_2500_nm": 32}, "structure": {"cell": {"a": 4.461, "c": 6.322}, "sites": [["Nb", "1a", 0, 0, 0], ["V", "1c", 0.5, 0.5, 0.5], ["W", "1b", 0.5, 0.5, 0], ["W", "1d", 0, 0, 0.5], ["W", "2g", 0, 0.5, 0.2547], ["Mo", "2g", 0, 0.5, 0.7458]], "relaxed_in": "r²SCAN", "starting_structure": "a calculated one from the Open Quantum Materials Database"}, "ground_state": {"method": "r²SCAN", "program": "dft", "energy_above_hull_meV_per_atom": 19, "magnetic_order": "none"}, "notes_on_the_results": {"notes": ["The mean ε₁ first rises through zero at 2.04 eV, but with an ε₂ of 24 that is too damped to count as a plasmon. The lowest zero that is sharp, or has little loss, is the plasmon at 10.88 eV.", "Up to 8 eV, the mean ε₂ of the transitions between bands has local peaks of 35 at 1.1 eV and 24 at 4.9 eV. It is already over 1 at 0.3 eV, the lowest energy that is looked at, so no onset is given. A clear window, in which it stays under 1 just above the plasmon, is looked for only where the plasmon lies under 5 eV.", "The absorption of a small sphere of it in water has no strong, clear peak between 0.5 and 5 eV, but rises to 22 μm² per μm³ by 5 eV. The sphere's plasmon needs ε₁ near −3.5 and a small ε₂.", "From 3.11 eV to 3.24 eV, ε₁ is negative for one polarisation and positive for another, and that is the widest of several such stretches. But to count as hyperbolic it has to be larger in size than ε₂ in both, and no such range is 0.05 eV wide. Within that stretch it comes nearest at 3.19 eV, where ε is −0.50 + 19i across c and 0.55 + 19i along c."]}, "run_times": {"this_property": ["r²SCAN single point with independent-particle optics (8 atoms, 490 k-points, 245-point k-mesh for the optics, 135 bands, k·p interpolation between the k-points): 1.8 min on 4 vCPUs (AMD EPYC)."]}}